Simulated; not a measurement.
{"material": "amorphous Hf₃₅Ti₃₅Zr₃₀ oxide", "nominal_atomic_percent": {"Hf": 11.67, "O": 66.67, "Ti": 11.67, "Zr": 10.0}, "how_its_cells_were_made": "The learned potential PET-MAD-S 1.6 cooled 6 melts of about 101 atoms (starting temperature 4100 to 4500 K) at 91 to 98 K/ps, with its pressure corrected to DFT's, to 45% of their starting temperature, and then to 300 K in a few ps. VASP, in r²SCAN+rVV10 without spin, then relaxed each glass's atoms and volume at 0 K. Springs kept the hot anions from pairing. So fast a quench leaves more disorder than a real glass has, and the composition may really crystallise or unmix.", "cell": "Number 2 of 6. One cell's values scatter about the glass's.", "atoms_in_the_cell": {"Hf": 12, "O": 68, "Ti": 12, "Zr": 10}, "structure": {"method": "A learned potential's quench, last relaxed in r²SCAN+rVV10 by our DFT code.", "cubic_cell_side_angstrom": 10.733, "positions_angstrom": {"Hf": [[0.19, 2.36, 9.33], [9.94, 5.38, 4.73], [2.01, 1.53, 0.93], [0.68, 10.16, 7.24], [5.03, 5.45, 5.89], [9.7, 7.38, 2.0], [0.27, 10.11, 3.35], [7.13, 2.72, 5.27], [3.66, 5.96, 8.85], [8.82, 8.12, 7.66], [1.57, 5.2, 1.32], [0.67, 7.69, 9.49]], "O": [[0.24, 1.43, 3.36], [5.3, 6.34, 2.07], [2.03, 3.21, 5.09], [7.3, 8.67, 6.25], [9.34, 2.82, 1.37], [6.28, 6.64, 4.63], [7.15, 4.55, 9.35], [7.41, 4.8, 1.06], [3.76, 0.45, 0.41], [2.69, 8.1, 10.05], [7.71, 2.77, 7.57], [2.74, 7.12, 2.19], [4.29, 4.03, 8.98], [8.02, 7.41, 1.01], [6.76, 8.87, 3.46], [0.19, 8.2, 7.51], [10.25, 3.64, 3.91], [0.31, 6.09, 2.98], [2.6, 9.83, 7.81], [8.48, 6.2, 3.4], [8.97, 6.31, 8.73], [1.06, 6.02, 5.45], [7.57, 10.19, 0.42], [4.58, 7.13, 7.4], [4.74, 10.07, 6.38], [5.93, 0.56, 1.95], [9.01, 1.3, 9.44], [8.71, 0.39, 2.87], [6.74, 0.92, 6.16], [1.3, 8.48, 4.02], [2.94, 1.57, 6.78], [5.37, 3.23, 6.43], [3.22, 2.2, 2.4], [0.61, 10.73, 5.35], [8.97, 6.78, 6.05], [0.19, 1.45, 7.49], [10.41, 4.23, 6.55], [8.07, 4.48, 5.45], [4.5, 1.5, 4.44], [4.73, 9.62, 9.37], [4.64, 8.85, 1.56], [0.84, 9.81, 9.57], [2.23, 1.38, 9.51], [9.51, 8.52, 9.67], [1.61, 6.19, 8.4], [3.67, 6.73, 4.74], [2.58, 4.68, 2.97], [9.61, 3.84, 9.33], [5.12, 4.27, 4.14], [3.29, 4.98, 6.87], [5.2, 6.69, 10.09], [9.38, 8.54, 3.83], [2.99, 5.69, 0.06], [4.91, 1.64, 8.32], [10.26, 9.29, 1.53], [7.09, 8.0, 8.78], [8.99, 1.86, 5.24], [1.96, 10.6, 2.24], [7.43, 3.06, 3.28], [1.32, 3.41, 0.46], [9.27, 10.16, 7.4], [6.39, 2.26, 10.19], [0.18, 1.07, 0.29], [6.42, 5.24, 7.31], [6.88, 10.63, 8.58], [1.59, 3.56, 8.28], [0.21, 6.61, 0.46], [3.93, 9.5, 4.03]], "Ti": [[1.96, 6.86, 3.94], [7.89, 7.82, 4.72], [4.07, 7.24, 0.85], [1.45, 4.99, 6.98], [8.03, 0.8, 7.6], [3.14, 2.44, 8.29], [3.38, 3.31, 3.87], [2.85, 9.94, 9.54], [4.72, 1.08, 6.24], [5.92, 3.38, 8.33], [7.32, 10.2, 2.26], [9.26, 2.29, 3.04]], "Zr": [[5.78, 0.37, 10.39], [7.28, 6.51, 10.15], [4.0, 0.16, 2.72], [6.75, 5.09, 2.92], [4.88, 7.87, 3.51], [9.62, 10.3, 10.54], [8.11, 3.23, 10.61], [8.51, 4.74, 7.55], [0.28, 2.13, 5.41], [5.59, 8.84, 7.67]]}}, "density": {"method": "The volume that VASP's r²SCAN+rVV10 gave after the learned potential's quench.", "known_error": "It was 4% from the measured density (root mean square) in 45 oxide glasses and dense films.", "g_per_cm3": 6.33}, "thermal_conductivity": {"method": "Calculated by the harmonic theory of Allen and Feldman, in r²SCAN+rVV10 without spin, by our plane-wave PAW DFT code. That relaxed the cell's atoms again at its volume, to 0.003 eV/Å, and found its force constants by perturbation theory, at 500 eV and Γ. They were interpolated to 4×4×4 wavevectors, with the long-ranged forces of the Born charges. A mode's diffusivity sums its couplings to the others by the heat flux, and we gave that sum's delta function a Gaussian's standard deviation of 1.2 meV, which is four spacings of the lower half of the modes. The modes have Bose–Einstein statistics, and the structure is frozen at every temperature. Anharmonicity, the long free paths of sound waves, any electrons' heat and a film's interfaces are left out.", "known_error": "It usually reads low, and it failed its check on films. For about 55 bulk oxide glasses at room temperature, it gave a median 0.8 of the measured value, and 0.65 to 1.1 for eight in ten. About a quarter of those were measured as diffusivities, which we multiplied by our own heat capacities. For 19 oxide and nitride films the median was 0.8 too, but that range was 0.5 to 1.6, and it predicted the changes between one laboratory's films no better than assuming none. In–Zn and In–Ga–Zn oxides read 0.45 to 0.75, and no oxide of Hf or Zr could be checked. Other temperatures are nearly unchecked, and the cold values can be much lower still, as Si₃N₄'s was at 100 K.", "at_300_k_w_per_m_k": 0.928, "along_x_y_and_z_at_300_k_w_per_m_k": [0.934, 0.919, 0.931], "by_temperature_w_per_m_k": {"100 K": 0.428, "150 K": 0.613, "200 K": 0.752, "250 K": 0.854, "300 K": 0.928, "400 K": 1.02, "500 K": 1.07, "600 K": 1.11}}, "dielectric_response": {"method": "Perturbation theory in r²SCAN+rVV10 by our DFT code, on a shifted 2×2×2 mesh, with the ions' part from the harmonic modes at Γ. One soft mode can dominate that part in a cell.", "known_error": "These weren't themselves checked against measurements. In 356 oxide cells both constants were a median 2% above those of a method in VASP, whose static constant erred by about 25% against measured oxides. That one was 1.6 to 1.8 times too high for five of nine films with much La or Zr, and only 0.4 to 0.6 of the four highest measured constants, those of Nb₂O₅, SrTa₂O₆, LaLuO₃ and a bismuth borate.", "electronic_dielectric_constant": 4.81, "static_dielectric_constant": 23.0, "mean_born_charges_e": {"Hf": 5.19, "O": -2.56, "Ti": 4.9, "Zr": 5.27}}, "run_times": ["r²SCAN+rVV10 relaxation, perturbation theory with a field and Allen–Feldman sums in our DFT code (102 atoms): 658 s on 16 vCPUs (AMD EPYC)."]}